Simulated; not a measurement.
{"step": "RhCp(CO)2* → Rh(cyclo[CCHCHCHCH])(CO)2* + H*", "abbreviations": {"Cp": "cyclopentadienyl, C5H5"}, "face": "Rh(100)", "about": "Part of a network of reactions for the thermal atomic layer deposition of Rh on itself. The slab was cut from the crystal at rev-vdW-DF2's lattice (a = 3.811 Å), and is 7.6 Å thick, with its lowest 60% of atoms held. In rev-vdW-DF2 its surface energy is 14% above that of the lowest face that was tried, (111). In rev-vdW-DF2's tests of this slab with Cl, CO and an adatom, a finer k-mesh than the energies' moved an energy of adsorption by up to 0.01 eV (0.6%), a wider cell (where the site was the same) by 0.007 eV (0.4%), and more held layers by 0.02 eV (1.1%), where the percentages are of those energies' mean size.", "method": "Plane-wave PAW DFT in our DFT code. rev-vdW-DF2 made the structures and vibrations, from starts that learned potentials proposed, and r²SCAN+rVV10, optB88-vdW and RPBE are single points on those structures. optB88-vdW is close kin to rev-vdW-DF2, so their agreement shows little, and RPBE has no dispersion, so it binds large fragments too weakly. A star marks what is adsorbed. Each fragment is alone in its cell on a clean face, where a film that grows is crowded and rough. Energies are electronic, with no zero-point energy unless they say so. The slab is Rh125, with its lowest 75 atoms held, in a cell of 1.82 nm² by 25 Å, with a dipole correction. Its k-mesh is 2×2 shifted for structures and 3×3 shifted for energies, which are extrapolated from a Gaussian smearing of 0.2 eV. Each energy had a search for lower electronic states. rev-vdW-DF2's also tested for a magnet, and the other methods have spin only where it found one. Wavenumbers are with the slab held still, so by the reduced mass the stretch of a bond to one of its atoms is too low, by up to about half where that atom is much the lighter. Reactants and products are each at their lowest found, and apart, from runs that aren't among those timed here. For a metal complex that any cycle doses, a whole silane, H2, O2, O3 and N2O, that is only among the forms in which it lands from the gas. Free molecules and solids were relaxed in rev-vdW-DF2 too, in cells and meshes of their own, and each method has one cutoff for them and the slab. Atoms count as bonded within 1.22 times the sum of their covalent radii plus 0.1 Å, and hollows of different stacking aren't told apart.", "search": "The learned potential PET-MAD began 18 scans and 40 guesses with the bonds half made, and refined the lowest, which it also tried at 24 other places. Another learned potential climbed from 32 copies of the lowest tops. DFT tried 1 of the lowest paths, and a lower one may exist. Moves between sites and conformers are taken to be faster than the step. One calculator jumped between all these structures, which is the likely cause of any warning on its trajectory's energy.", "known_errors": ["Against 15 barriers of small molecules on Ru, Rh, Ir and NiAl, derived from measurements (three are those of functionals that match molecular beams, one of them RPBE), the mean absolute error was 0.41 eV (46% of the mean size) in rev-vdW-DF2, 0.50 (55%) in r²SCAN+rVV10, 0.35 (39%) in optB88-vdW and 0.16 (18%) in RPBE. On average rev-vdW-DF2 put the 7 from the gas 0.56 eV (77%) too low, the 5 splittings on the surface 0.29 eV (31%) too low and the 3 recombinations 0.28 eV (22%) too high. In rev-vdW-DF2, 29 differences between them of over 0.2 eV (0.87 on average) were 58% off, and 86% had the right sign. So rev-vdW-DF2 missed our pass mark (0.2 eV and 25%, with differences under 50% off and 85% right in sign). RPBE met it. Trends between faces are barely tested. No measured case had a halogen, a precursor or a large ligand, or was on Mo or a silicide.", "In all 26 whole reactions that were checked against tabulated enthalpies (of metal halides, carbonyls and RuO₄), all four methods put the way from the gaseous precursor to the film too far uphill, by a mean 1.6 to 1.9 eV a molecule (47% to 57% of the mean size). Their spread doesn't show this error, and how it's shared among the steps is unknown.", "A random 162 steps were searched again on PET-MAD alone, about three times as hard and from another seed. In rev-vdW-DF2 its top was over 0.1 eV lower (about 14% of a typical barrier) in 24, and that much higher in 11. Only 10 of the lower ones were converged saddles that lead to the products, and those were at most 0.5 eV lower.", "As a test of the program alone, VASP made r²SCAN+rVV10 single points on the same structures for 1099 steps of smaller fragments without spin. Its barriers differed from our DFT code's by a mean 0.004 eV (0.6% of their mean size), and by at most 0.03."], "outcome": "The top is a saddle that was converged on DFT's forces, with a negative curvature along its mode. DFT relaxations from its two sides gave the structures before and after it. Those could stop at 0.05 eV/Å, so either may be a shelf and no true minimum.", "top_above_the_reactants_eV": {"rev-vdW-DF2": 0.5, "r²SCAN+rVV10": 0.47, "optB88-vdW": 0.53, "RPBE": 0.37, "range": "0.16 eV, 34% of their mean size (0.06 eV without RPBE)"}, "top_above_the_free_molecule_eV": {"rev-vdW-DF2": -3.62, "r²SCAN+rVV10": -4.28, "optB88-vdW": -3.43, "RPBE": -1.29, "range": "2.99 eV, 95% of their mean size (0.85 eV without RPBE)", "signs": "agree"}, "reaction_energy_eV": {"rev-vdW-DF2": -0.58, "r²SCAN+rVV10": -0.66, "optB88-vdW": -0.58, "RPBE": -0.64, "range": "0.08 eV, 13% of their mean size (0.08 eV without RPBE)", "signs": "agree"}, "rates": {"about": "By transition-state theory, at kT/h over the highest in free energy of the top and the two sides, with no tunnelling, diffusion or count of equivalent paths. Where two fragments meet, a constant is per site, and is to be multiplied by both coverages. The adsorbate's atoms vibrate harmonically on a rigid slab, with imaginary modes and those under 50 cm⁻¹ raised to that, which understates the entropy of what is loosely bound.", "°C": [200, 300, 400], "forward": {"rev-vdW-DF2_zero_point_change_to_the_top_eV": -0.11, "rev-vdW-DF2_prefactor_over_the_top_at_300_°C_per_s": "1.2e+13", "log10_rate_constant_per_s": {"rev-vdW-DF2": [9.0, 9.7, 10.3], "r²SCAN+rVV10": [9.2, 9.9, 10.5], "optB88-vdW": [8.6, 9.4, 10.0], "RPBE": [10.3, 10.8, 11.2], "range": [1.7, 1.4, 1.2], "range_without_RPBE": [0.6, 0.5, 0.5]}}, "backward": {"rev-vdW-DF2_zero_point_change_to_the_top_eV": -0.01, "rev-vdW-DF2_prefactor_over_the_top_at_300_°C_per_s": "3.4e+12", "log10_rate_constant_per_s": {"rev-vdW-DF2": [1.2, 3.2, 4.6], "r²SCAN+rVV10": [0.6, 2.7, 4.2], "optB88-vdW": [0.7, 2.8, 4.3], "RPBE": [1.9, 3.8, 5.1], "range": [1.3, 1.1, 0.9], "range_without_RPBE": [0.6, 0.5, 0.4]}}, "from_the_gas": {"about": "Of an ideal gas that is trapped at every collision, and then either leaves or takes this step, on 15 sites a nm².", "collisions_per_site_and_s_at_10_Pa": [5400.0, 4900.0, 4500.0], "log10_chance_per_collision": {"rev-vdW-DF2": [0.0, 0.0, 0.0], "r²SCAN+rVV10": [0.0, 0.0, 0.0], "optB88-vdW": [0.0, 0.0, 0.0], "RPBE": [0.0, 0.0, 0.0], "range": [0.0, 0.0, 0.0], "range_without_RPBE": [0.0, 0.0, 0.0]}}}, "in_rev-vdW-DF2": {"apart": {"RhCp(CO)2*": "Rh to 4 Rh; C to 1 Rh (×5); C to 2 Rh", "Rh(cyclo[CCHCHCHCH])(CO)2*": "Rh to 4 Rh; C to 1 Rh (×7)", "H*": "H to 2 Rh"}, "along_the_path": {"before": {"eV_against_the_top_on_the_structures_mesh": -0.15, "parting_C4–H5_Å": 1.18, "bonded": "Rh to 4 Rh; C to 1 Rh (×4); C to 2 Rh; H to 1 Rh"}, "top": {"eV_against_the_top_on_the_structures_mesh": 0.0, "parting_C4–H5_Å": 1.54, "bonded": "Rh to 4 Rh; C to 1 Rh (×3); C to 2 Rh (×2); H to 1 Rh"}, "after": {"eV_against_the_top_on_the_structures_mesh": -0.56, "parting_C4–H5_Å": 2.68, "bonded": "Rh to 4 Rh; C to 1 Rh (×3); C to 2 Rh (×2); H to 2 Rh"}}, "at_the_top": {"bonds_to_the_slab_Å": {"Rh1–Rh(s)": [2.66, 2.66, 2.74, 2.77], "C2–Rh(s)": [2.31], "C4–Rh(s)": [2.02, 2.15], "H5–Rh(s)": [1.62], "C6–Rh(s)": [2.19, 2.54], "C12–Rh(s)": [1.96], "C14–Rh(s)": [1.94]}, "own_bonds_Å": {"C2–C4": 1.44, "C4–C6": 1.5, "Rh1–C8": 2.15, "C6–C8": 1.49, "Rh1–C10": 2.13, "C2–C10": 1.45, "C8–C10": 1.45, "Rh1–C12": 2.06, "C12–O13": 1.18, "Rh1–C14": 2.04, "C14–O15": 1.18}, "bader_charge_e": -0.5, "bader_charges_e": {"Rh1": 0.31, "C2": -0.07, "C4": -0.18, "C6": -0.13, "C8": -0.1, "C10": -0.1, "C12": 0.82, "O13": -1.08, "C14": 0.82, "O15": -1.08}, "work_function_eV": {"clean": 5.37, "with_it": 5.1}, "d_band_centre_of_the_bonded_atoms_when_clean_eV": -1.69, "largest_move_of_a_slab_atom_Å": 0.22, "wavenumbers_cm-1": "762i 41 57 83 99 122 156 197 201 211 243 293 320 335 363 376 382 385 396 411 458 551 561 753 760 783 790 829 872 948 966 1010 1026 1136 1182 1269 1300 1344 1801 1819 1853 2710 3088 3102 3107", "structure_Å": "Rh1 0.00 0.00 1.98; C2 -1.63 -2.26 2.40; H3 -2.70 -2.39 2.55; C4 -0.81 -3.09 1.57; H5 -1.21 -4.58 1.71; C6 0.62 -2.80 1.88; H7 1.32 -3.67 2.05; C8 0.60 -1.80 2.98; H9 1.44 -1.66 3.66; C10 -0.78 -1.49 3.29; H11 -1.14 -1.03 4.21; C12 -1.51 1.40 2.07; O13 -2.02 1.90 3.01; C14 1.66 1.18 2.01; O15 2.24 1.55 2.97; Rh(s) -1.42 -1.54 0.21; Rh(s) -1.45 1.23 0.12; Rh(s) 1.33 -1.63 0.18; Rh(s) 1.43 1.21 0.08; Rh(s) -1.38 -4.36 0.11; Rh(s) 1.40 -4.32 0.00"}}, "notes": ["Whatever has over nine atoms other than H is in a wider cell than the rest. Each energy is taken against its own cell's clean slab."], "doubts": ["Some of these results are doubtful; see the notes after them."], "notes_on_the_results": {"doubts": ["RhCp(CO)2* has a ring that lies on the slab, and holds its Rh by only one carbon, so it's well on the way to splitting.", "Rh(cyclo[CCHCHCHCH])(CO)2* has a ring that lies on the slab, and holds its Rh by only one carbon, so it's well on the way to splitting."]}, "run_times": ["a search for a fragment's poses with the learned potential PET-MAD (140 atoms): 3,087 s on 16 vCPUs (Intel Xeon).", "a search for a step's saddles with the learned potential PET-MAD (140 atoms): 909 s on 16 vCPUs (AMD EPYC).", "rev-vdW-DF2 search for a saddle and its ends in our DFT code, with the learned potential PET-MAD choosing the steps (140 atoms): 1,243 s on 16 vCPUs (AMD EPYC).", "rev-vdW-DF2 relaxation of a slab in our DFT code (125 atoms): 209 s on 16 vCPUs (Intel Xeon).", "a run of our DFT code that needed more memory, 2 runs (125 to 140 atoms): 418 to 912 s each on 16 vCPUs (Intel Xeon).", "rev-vdW-DF2 single point on a slab in our DFT code, with a search for lower electronic states, 2 runs (125 to 140 atoms): 411 to 1,073 s each on 32 vCPUs (AMD EPYC, Intel Xeon).", "r²SCAN+rVV10 single point on a slab in our DFT code, with a search for lower electronic states, 2 runs (125 to 140 atoms): 423 to 561 s each on 16 vCPUs (AMD EPYC, Intel Xeon).", "optB88-vdW single point on a slab in our DFT code, with a search for lower electronic states, 2 runs (125 to 140 atoms): 151 to 229 s each on 16 vCPUs (AMD EPYC).", "RPBE single point on a slab in our DFT code, with a search for lower electronic states, 2 runs (125 to 140 atoms): 167 to 285 s each on 16 vCPUs (AMD EPYC, Intel Xeon).", "rev-vdW-DF2 single point on a slab in our DFT code, with a search for lower electronic states (125 atoms): 210 s on 16 vCPUs (Intel Xeon).", "searches for saddles and their ends with a learned potential, and not DFT (140 atoms): 11 s on one shared H100.", "rev-vdW-DF2 force constants of an adsorbate by finite differences in our DFT code, 3 runs (140 atoms): 1,718 to 3,826 s each on 16 vCPUs (AMD EPYC, Intel Xeon)."]}